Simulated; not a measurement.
{"formula": "FeP5O15", "space_group": "P2_1/m", "property": "refractive index and optical absorption", "method": {"name": "r²SCAN+U+rVV10 by independent particles, moved to HSE06's gap, without excitons, local fields, phonons or spin–orbit coupling", "program": "dft", "known_error": "We have no test on magnets, and in our tests on 54 other crystals with direct gaps over 1.2 eV, it missed the refractive index measured below the gap by 3% on average."}, "notes": ["The onsets share the error of HSE06's gap. In our tests on 44 magnetic insulators of 3d metals, HSE06 missed the measured gap, mostly an edge of absorption, by 0.7 eV on average, and was usually too wide.", "Coordinates of k are in the reciprocal axes of the conventional cell.", "The remaining notes are on the crystal's structure and ground state.", "In our tests on oxides, the gap in r²SCAN with a U missed measured ones by 0.5 eV on average, and was about as often too wide as too narrow.", "r²SCAN+U+rVV10 can choose the wrong magnetic order, or give one to a crystal that really has none."], "caution": "Some of these results are doubtful; see the notes after them.", "values": {"refractive_index_at_long_wavelengths": 1.65, "electronic_permittivity": 2.71, "refractive_index_at_589_nm": 1.7, "refractive_index_at_589_nm_by_polarisation": {"along b": 1.61, "at 52° from c": 1.62, "at 36° from a": 1.85}, "birefringence_at_long_wavelengths": 0.174, "birefringence_at_589_nm": 0.242, "abbe_number": null, "onset_of_direct_absorption_at_1_per_μm_eV": 2.71, "onset_above_band_gap_eV": 0.2, "onset_of_direct_absorption_at_10_per_μm_eV": 3.5, "direct_absorption_at_589_nm_per_μm": 0, "efficiency_of_an_ideal_solar_cell_0.5_μm_thick_by_direct_absorption_percent": 6.3}, "structure": {"cell": {"a": 5.062, "b": 13.595, "c": 8.843, "beta": 105.73}, "sites": [["Fe", "2a", 0, 0, 0], ["P", "2e", 0.453, 0.25, 0.5104], ["P", "4f", 0.418, 0.0741, 0.3241], ["P", "4f", 0.4747, 0.6408, 0.97], ["O", "2e", 0.4149, 0.25, 0.6729], ["O", "2e", 0.4184, 0.25, -0.0033], ["O", "2e", 0.7574, 0.25, 0.5315], ["O", "4f", 0.1808, 0.018, 0.2273], ["O", "4f", 0.2018, 0.6284, 1.0006], ["O", "4f", 0.2972, 0.075, 0.9454], ["O", "4f", 0.2982, 0.1613, 0.407], ["O", "4f", 0.3488, 0.5213, 0.5602], ["O", "4f", 0.429, 0.6332, 0.7833]], "relaxed_in": "r²SCAN+U+rVV10 (U = 2.5 eV on Fe)", "starting_structure": "a calculated one from the Alexandria database"}, "ground_state": {"method": "r²SCAN+U+rVV10", "program": "dft", "energy_above_hull_meV_per_atom": 126, "magnetic_order": "ferromagnetic"}, "notes_on_the_results": {"notes": ["Every transition is moved up by 1.28 eV, which makes the least direct gap 2.52 eV, as in HSE06. That is also its band gap, to within 0.02 eV.", "The transition across r²SCAN+U+rVV10's least direct gap, at a point near k = (0.26, 0, −0.38), is forbidden or nearly so: its Kane energy 2|p|²/m is under 0.01 eV. No transition at that point up to 3.0 eV higher has a mean Kane energy of 1 eV.", "Some polarisation reaches 1 per μm at 2.68 eV, and at 3.48 eV all of them do, a spread of 0.80 eV. The first polarisation lies at 19° from c and the last at 52° from c, 72° apart. In between, the strongest absorption falls back to 0.63 per μm, at 3.06 eV.", "Up to 10 eV, the mean ε₂, smoothed by 0.1 eV, has peaks of 1.7 at 3.6 eV, 1.1 at 5.0 eV and 1.0 at 6.3 eV.", "The mean index rises by 0.0675 from 656 to 486 nm, for an Abbe number of 10.3, which doesn't count, since the crystal absorbs at or near those wavelengths.", "Sunlight (AM1.5G) offers 6.0 mA/cm² above the band gap of 2.51 eV, of which a film 500 nm thick on a mirror, with no reflection at its front, absorbs 3.1. With only the radiative loss of a perfect absorber with that gap, a film's efficiency would be 6.3%. That is as uncertain as the absorption near the edge.", "The shift exceeds the gap that it corrects, so the strength of the absorption near the edge is uncertain. Where that absorption is strong, the index is uncertain too, even at long wavelengths. In a magnet one shift for all transitions is crude, and those within an ion's own shell, which colour many such crystals, are missing. Local fields would lower the index and the absorption most for light polarised perpendicular to its layers. In our tests on four layered semiconductors, that index less the one within the layers was 0.2 to 0.6 too high, so a large birefringence may be half the real one, and a small one many times too small or of the wrong sign.", "HSE06's run for the gap ends with other moments than the ground state's: the net moment per formula unit goes from 7.00 to 5.00 μB and some moments are opposed to the others."]}, "run_times": {"this_property": ["HSE06 single point with band energies (42 atoms, 12 k-points, bands at 6 k-points, spin-polarised): 49 s on 32 vCPUs (AMD EPYC).", "r²SCAN+U+rVV10 single point with independent-particle optics (42 atoms, 80 k-points, 273 bands, k·p interpolation between the k-points, spin-polarised): 2.4 min on 16 vCPUs (AMD EPYC).", "r²SCAN+U+rVV10 single point with independent-particle optics (42 atoms, 80 k-points, 1 k-point for the optics, 64 empty bands, spin-polarised): 2.0 min on 16 vCPUs (AMD EPYC).", "Together these used 96 vCPU-minutes."]}}